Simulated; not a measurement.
{"formula": "K2Tl2SnO6", "space_group": "C2/m", "property": "refractive index and optical absorption", "method": {"name": "r²SCAN by independent particles, moved to HSE06's gap, without excitons, local fields, phonons or spin–orbit coupling", "program": "dft", "known_error": "In our tests on 54 crystals with direct gaps over 1.2 eV, it missed the refractive index measured below the gap by 3% on average, while Abbe numbers were about a quarter too high, and absorption near the edge was often only half the measured."}, "notes": ["If p, d or f levels of Tl form a band edge, spin–orbit coupling mixes them, which can brighten a weak or forbidden transition, though not one that parity forbids, and can shrink the spread between polarisations.", "The onsets share the error of HSE06's gap. In our tests on 31 oxides and halides of Zn, Cd, Ga, In, Ge, Sn or Sb, HSE06's gap was nearly always narrower than the measured one, by 0.55 eV on average.", "The remaining notes are on the crystal's structure and ground state.", "The gap of an oxide of Zn, Cd, In or tetravalent Sn in r²SCAN is often half the real one."], "structure": {"cell": {"a": 5.812, "b": 9.913, "c": 6.58, "beta": 108.04}, "sites": [["K", "4g", 0, 0.1723, 0], ["Tl", "4h", 0, 0.3347, 0.5], ["Sn", "2c", 0, 0, 0.5], ["O", "4i", 0.2414, 0, 0.3208], ["O", "8j", 0.2138, 0.156, 0.6822]], "relaxed_in": "r²SCAN", "starting_structure": "a calculated one from the Alexandria database"}, "values": {"refractive_index_at_long_wavelengths": 1.96, "electronic_permittivity": 3.83, "refractive_index_at_589_nm": 2.03, "refractive_index_at_589_nm_by_polarisation": {"perpendicular to the ab plane": 1.92, "along a": 2.09, "along b": 2.09}, "birefringence_at_long_wavelengths": 0.148, "birefringence_at_589_nm": 0.17, "abbe_number": null, "onset_of_direct_absorption_at_1_per_μm_eV": 3.16, "onset_above_band_gap_eV": 0.69, "onset_of_direct_absorption_at_10_per_μm_eV": 3.76, "direct_absorption_at_589_nm_per_μm": 0, "efficiency_of_an_ideal_solar_cell_0.5_μm_thick_by_direct_absorption_percent": 3.8}, "ground_state": {"method": "r²SCAN", "program": "dft", "energy_above_hull_meV_per_atom": 5, "magnetic_order": "none"}, "notes_on_the_results": {"notes": ["Every transition is moved up by 0.87 eV, which makes the least direct gap 2.51 eV, as in HSE06. The band gap in HSE06 is 2.47 eV, and without phonons nothing is absorbed between the two.", "The transition across r²SCAN's least direct gap, at Γ, is forbidden or nearly so: its Kane energy 2|p|²/m is under 0.01 eV. The first transition at that point whose mean Kane energy is 1 eV or more lies 0.84 eV higher.", "Direct absorption that is under 1 per μm, but can still matter in a thick piece, begins at the least direct gap of 2.51 eV.", "Some polarisation reaches 1 per μm at 3.05 eV, and at 3.33 eV all of them do, a spread of 0.28 eV. The first polarisation lies along b and the last at 32° from c, 90° apart.", "Up to 10 eV, the mean ε₂, smoothed by 0.1 eV, has peaks of 2.6 at 4.9 eV, 3.5 at 6.9 eV, 3.6 at 8.6 eV and 2.9 at 9.6 eV.", "The mean index rises by 0.0685 from 656 to 486 nm, for an Abbe number of 15.1, which doesn't count, since the crystal absorbs at or near those wavelengths.", "Sunlight (AM1.5G) offers 6.6 mA/cm² above the band gap of 2.47 eV, of which a film 500 nm thick on a mirror, with no reflection at its front, absorbs 1.9. With only the radiative loss of a perfect absorber with that gap, a film's efficiency would be 3.8%."]}, "run_times": {"this_property": ["HSE06 single point with band energies (11 atoms, 63 k-points, bands at 7 k-points): 10 s on 16 vCPUs (AMD EPYC).", "r²SCAN single point with independent-particle optics (11 atoms, 100 k-points, 85 bands, k·p interpolation between the k-points): 36 s on 4 vCPUs (AMD EPYC).", "r²SCAN single point with independent-particle optics (11 atoms, 100 k-points, 1 k-point for the optics, 17 empty bands): 15 s on 4 vCPUs (Intel Xeon).", "Together these used 6.1 vCPU-minutes."]}}